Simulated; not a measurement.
{"formula": "Rb2Ni2PuS4", "space_group": "C2/m", "property": "electric field gradients and quadrupole couplings", "method": {"name": "r²SCAN", "program": "our DFT code", "known_error": "In our tests on 74 crystals, none a known magnet or with a U, 83 quadrupole couplings lay typically 10% from the measured ones, but small ones can be far off, and in four salts with nearly degenerate d orbitals Fe's Mössbauer splittings were mostly 1.6 to 3 times too large."}, "notes": ["The gradients are for atoms at rest. Vzz is the tensor's principal value of largest size. A coupling is the size of eQVzz/h, for the isotope's tabulated quadrupole moment Q (Stone, IAEA, INDC(NDS)-0833, 2021). A site's number counts its element's sites in the structure's order.", "Spin–orbit coupling is left out, which can move the gradients at and beside Pu. In our tests it moved some heavy elements' by next to nothing, and Bi's in Bi₂Se₃ by over half.", "The gradient at Ni is less sure than the known error says. In our repeats of gradients over 0.3 × 10²¹ V/m² that passed our other checks, our DFT code's and VASP's sizes differed by over a quarter at 17 of 48 sites of Ni and 12 of 44 of Ir, against 4% of all others.", "The gradients are those of the magnetic state, whose order, uneven filling of the orbitals or slight distortion can give a site a gradient or an asymmetry that the structure's symmetry forbids. Where it makes a site's atoms differ, the largest is given. An NQR line leaves out the hyperfine field of that order, which would split it.", "The remaining notes are on the crystal's structure and ground state.", "A partly filled 5f shell has several states in r²SCAN, and a calculation can end in one that is up to 0.1 eV per atom above the lowest, with another gap and another ranking of the magnetic orders. In our tests, r²SCAN's volumes for metals with moments on plutonium ran from 6% too small to 10% too large.", "The ground state's moments on plutonium are the spins alone, without the orbital moments that spin–orbit coupling brings. The real moments on plutonium, and their order, may be quite different, and in many such metals they vanish.", "DFT can miss strong correlation in the 5f bands of plutonium, so the real states at the Fermi level may be quite different.", "r²SCAN can give a metal moments that are too large, or that the real one lacks, and can choose the wrong order."], "caution": "Some of these results are doubtful; see the notes after them.", "values": {"sites": {"Rb": {"Vzz_1e21_V_per_m2": -4.22, "asymmetry": 0.11, "Vzz_axis": "at 63° to its shortest bond (to S)", "isotope": "87Rb", "quadrupole_coupling_size_MHz": 13.6, "highest_NQR_line_MHz": 6.83}, "Ni": {"Vzz_1e21_V_per_m2": 5.02, "asymmetry": 0.09, "isotope": "61Ni", "quadrupole_coupling_size_MHz": 19.6, "highest_NQR_line_MHz": 9.84}, "Pu": {"Vzz_1e21_V_per_m2": null}, "S1": {"Vzz_1e21_V_per_m2": -4.23, "asymmetry": 0.47, "isotope": "33S", "quadrupole_coupling_size_MHz": 7.1, "highest_NQR_line_MHz": 3.68}, "S2": {"Vzz_1e21_V_per_m2": 5.61, "asymmetry": 0.2, "isotope": "33S", "quadrupole_coupling_size_MHz": 9.42, "highest_NQR_line_MHz": 4.74}}}, "structure": {"cell": {"a": 14.525, "b": 3.948, "c": 7.793, "beta": 109.54}, "sites": [["Rb", "4i", 0.1338, 0, 0.5543], ["Ni", "4i", 0.3154, 0, 0.0135], ["Pu", "2a", 0, 0, 0], ["S", "4i", 0.2002, 0, 0.1536], ["S", "4i", 0.472, 0, 0.2222]], "relaxed_in": "r²SCAN", "starting_structure": "a calculated one from the Alexandria database"}, "ground_state": {"method": "r²SCAN", "program": "our DFT code", "energy_above_hull_meV_per_atom": 36, "magnetic_order": "ferrimagnetic", "kind_of_order_is_decided_in_this_method": false}, "notes_on_the_results": {"notes": ["In 10²¹ V/m², Vzz comes out as +9.55 (asymmetry 0.54) at Pu. That isn't given as a value, since the f shell may be partly filled, and this calculation can't be relied on for which of its orbitals are filled.", "At Ni, S1 and S2, a coarser mesh of k-points may change the gradient by up to a quarter, or by 0.04 × 10²¹ V/m² where it is small.", "The remaining notes are on the crystal's structure and ground state.", "The magnetic order is undecided, since the lowest states are too close to rank with confidence.", "Spin–orbit coupling takes the ground state's density of states at the Fermi level from 0.39 to 0.47 per eV per atom."]}, "run_times": {"this_property": ["Our DFT code, r²SCAN single point with electric field gradients, 2 runs (9 atoms, spin-polarised): 54 s (864 k-points) and 4.8 min (2,112 k-points) on 16 vCPUs."]}}